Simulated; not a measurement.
{"series": "Loss of CF3 from B(CF3)Z2 as a radical, in the gas", "what_changes": "the ligand Z, which stays", "about": "These values are gathered from the members' own records, and the series may have further members that aren't given here. A pair of members is compared in the methods that have both. The methods disagree on it if two put it in opposite orders, each by more than any stated margin, and it's otherwise too close to tell if one is within that margin. Signs are counted likewise. A percentage is null where the mean size is within the margin. Agreement between methods doesn't show that they're right.", "quantities": [{"quantity": "the reaction's enthalpy at 298 K, in kJ/mol", "methods_and_checks": ["Single points, in Gaussian bases, on PBE0-D3(BJ) structures, with shared vibrational and spin–orbit terms. CCSD(T) is in a triple-zeta basis, with MP2's correction to quadruple zeta. A member may never have been made. The check that follows covers only the members that are marked as within it. On 36 measured main-group bond enthalpies (nearly all to H, halogens or alkyls, and none of them to Ga or In), ωB97M-V is off by a mean of 10 kJ/mol (3.1%), and passes the marks that were set beforehand."], "members": [{"member": "BH2(CF3) (Z = H)", "ωB97M-V": 440.6, "PBE0-D3(BJ)": 413.5, "r²SCAN-D4": 399.7, "ωB97M(2)": 434.4, "CCSD(T)": 428.9}, {"member": "BMe2(CF3) (Z = Me)", "ωB97M-V": 452.1, "PBE0-D3(BJ)": 419.8, "r²SCAN-D4": 407.5, "ωB97M(2)": 446.8, "CCSD(T)": 442.1}, {"member": "B(CF3)3 (Z = CF3, trifluoromethyl)", "ωB97M-V": 431.7, "PBE0-D3(BJ)": 399.2, "r²SCAN-D4": 389.1, "ωB97M(2)": 425.1, "CCSD(T)": 420.9}, {"member": "B(CF3)Cl2 (Z = Cl)", "ωB97M-V": 428.8, "PBE0-D3(BJ)": 396.6, "r²SCAN-D4": 382.2, "ωB97M(2)": 423.4, "CCSD(T)": 416.7}], "agreement": {"margin": 4.0, "all methods": {"on_each_member's_sign": {"agree": 4, "disagree": 0}, "on_each_pair's_order": {"agree": 5, "disagree": 0, "too_close_to_tell": 1}}, "PBE0-D3(BJ) against ωB97M-V": {"on_each_member's_sign": {"agree": 4, "disagree": 0}, "on_each_pair's_order": {"agree": 5, "disagree": 0, "too_close_to_tell": 1}, "mean_difference": -31.0, "mean_absolute_difference_as_percent_of_the_mean_size": 7.1, "mean_absolute_difference_in_changes_between_members_as_percent_of_their_mean_size": 20.7}, "r²SCAN-D4 against ωB97M-V": {"on_each_member's_sign": {"agree": 4, "disagree": 0}, "on_each_pair's_order": {"agree": 5, "disagree": 0, "too_close_to_tell": 1}, "mean_difference": -43.7, "mean_absolute_difference_as_percent_of_the_mean_size": 10.0, "mean_absolute_difference_in_changes_between_members_as_percent_of_their_mean_size": 24.2}, "ωB97M(2) against ωB97M-V": {"on_each_member's_sign": {"agree": 4, "disagree": 0}, "on_each_pair's_order": {"agree": 5, "disagree": 0, "too_close_to_tell": 1}, "mean_difference": -5.88, "mean_absolute_difference_as_percent_of_the_mean_size": 1.3, "mean_absolute_difference_in_changes_between_members_as_percent_of_their_mean_size": 6.0}, "CCSD(T) against ωB97M-V": {"on_each_member's_sign": {"agree": 4, "disagree": 0}, "on_each_pair's_order": {"agree": 5, "disagree": 0, "too_close_to_tell": 1}, "mean_difference": -11.2, "mean_absolute_difference_as_percent_of_the_mean_size": 2.5, "mean_absolute_difference_in_changes_between_members_as_percent_of_their_mean_size": 9.1}}}, {"quantity": "the length of the bond that breaks, in Å", "methods_and_checks": ["Relaxed in PBE0-D3(BJ), in the DFT code. On 33 measured gas-phase bond lengths, PBE0-D3(BJ) is off by a mean of 0.009 Å (0.5%), and passes the marks that were set beforehand."], "members": [{"member": "BH2(CF3) (Z = H)", "PBE0-D3(BJ)": 1.596}, {"member": "BMe2(CF3) (Z = Me)", "PBE0-D3(BJ)": 1.616}, {"member": "B(CF3)3 (Z = CF3, trifluoromethyl)", "PBE0-D3(BJ)": 1.604}, {"member": "B(CF3)Cl2 (Z = Cl)", "PBE0-D3(BJ)": 1.617}]}]}